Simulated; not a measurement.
{"formula": "Hg0.943Sr0.057Se", "space_group": "F-43m", "property": "random alloy", "of": {"alloy": "Hg1-xSrxSe", "x": 0.057}, "method": {"name": "r²SCAN+rVV10 on a special quasirandom cell of 70 atoms, at 0 K and without the entropy of mixing; the gap is HSE06's without spin–orbit coupling, self-consistent on one k-point, plus what a dense mesh adds in the end members, and with degenerate band edges averaged", "program": "The DFT code, and icet 4.0 for the arrangement", "known_error": "We have no test on such alloys, and in our tests on seven alloys with a gap and no moments, whose interaction parameters were between 0 and 0.25 eV, those lay 0.03 eV from measured or fitted values on average, usually above."}, "notes": ["HgSe's gap counts as negative, since its bands are inverted.", "In our tests two codes' mixing energies differed by up to 1.3 meV per atom, which here would be 0.05 eV in the interaction parameter.", "The cell holds only 2 Sr atoms, so it is a rough stand-in for a random alloy.", "The distances are means over each shared site's 4 nearest atoms in the structure that is given, and leave out any bond that the cell has formed since."], "caution": "Some of these results are doubtful; see the notes after them.", "values": {"band_gap_eV": null, "end_members_gaps_in_this_structure_eV": {"HgSe": -0.22, "SrSe": 3.65}, "mixing_energy_meV_per_atom": 2.6, "interaction_parameter_eV_per_shared_site": 0.098, "formation_energy_eV_per_atom": -0.328, "density_g_per_cm3": 7.91, "volume_Å3_per_atom": 28.65, "volume_above_vegards_law_percent": -3.2, "mean_lengths_of_the_given_structures_bonds_Å": {"Hg–Se": 2.69, "Sr–Se": 3.21}}, "structure": {"cell": {"a": 6.121}, "sites": [[{"Hg": 0.943, "Sr": 0.057}, "4a", 0, 0, 0], ["Se", "4c", 0.25, 0.25, 0.25]], "relaxed_in": "r²SCAN+rVV10", "starting_structure": "one between the relaxed HgSe and SrSe, both begun in the structure of HgSe, which is a measured one from the Crystallography Open Database"}, "ground_state": {"method": "r²SCAN+rVV10", "program": "dft", "energy_above_hull_meV_per_atom": 47}, "notes_on_the_results": {"notes": ["The cell didn't keep the structure that is given, since its atoms moved up to 1.9 Å from their sites, so its values are those of a distorted form.", "Its gap in HSE06 has no value. Taken as they stand, this cell's levels give 0.48 eV, but that is 0.5 eV above the line between the end members' gaps, which may come from a distortion that they weren't free to make, or from so small a cell's lack of the clusters that would narrow it.", "Among measured and predicted phases the hull is of HgSe (P3_221) and SrSe (Fm-3m), and lies 44 meV per atom below the end members in this structure, from which the mixing energy is taken.", "The structure is the supercell's average, in HgSe's symmetry, and the atoms lie up to 1.94 Å from its sites. A learned potential took the relaxation's first steps, and DFT finished it.", "The formation energy is relative to solid Hg, fcc Sr (ferromagnetic in r²SCAN+rVV10, unlike the real metal; the moments lower that metal by about 8 meV per Sr atom) and trigonal Se.", "The HgSe on the hull lies 24 meV per atom below its usual form, which is in space group F-43m (COD 9000047)."]}, "run_times": {"this_property": ["The learned potential PET-MAD, first guess at the structure, which DFT may not use, 2 runs (2 atoms): 10 to 12 s each on 4 vCPUs.", "r²SCAN+rVV10 single point, 4 runs (2 atoms): from 5 s (6×6×6 k-mesh, spin-polarised) to 7 s (1,024 k-points, spin-polarised, light settings) on 4 vCPUs (AMD EPYC), summing to 22 s.", "r²SCAN+rVV10 relaxation, 2 runs (2 atoms): 11 s (12×12×12 k-mesh, 5 steps) and 12 s (15×15×15 k-mesh, 3 steps) on 4 vCPUs (AMD EPYC).", "r²SCAN+rVV10 single point with band energies, 3 runs (2 atoms, 9×9×9 k-mesh): from 5 s (bands at 2 k-points) to 9 s (bands at 413 k-points) on 4 vCPUs (AMD EPYC), summing to 21 s.", "r²SCAN+rVV10 single point with density of states (2 atoms, 13×13×13 k-mesh): 7 s on 4 vCPUs (AMD EPYC).", "r²SCAN+rVV10+SOC single point with density of states (2 atoms, 13×13×13 k-mesh): 27 s on 4 vCPUs (AMD EPYC).", "r²SCAN+rVV10+SOC single point with band energies (2 atoms, 13×13×13 k-mesh, bands at 7 k-points): 14 s on 4 vCPUs (AMD EPYC).", "r²SCAN+rVV10 single point, 4 runs (2 atoms): from 5 s (5×5×5 k-mesh, spin-polarised) to 13 s (280 k-points) on 4 vCPUs, summing to 30 s.", "r²SCAN+rVV10 relaxation, 4 runs (2 atoms): from 4 s (8×8×8 k-mesh, 2 steps) to 8 s (5×5×5 k-mesh, 4 steps) on 4 vCPUs, summing to 26 s.", "r²SCAN+rVV10 relaxation (70 atoms, 2×2×2 k-mesh, 8 steps): 6.6 min on 16 vCPUs (Intel Xeon).", "r²SCAN+rVV10 single point with band energies, 4 runs (2 atoms): from 4 s (5×5×5 k-mesh, bands at 12 k-points) to 8 s (5×5×5 k-mesh, bands at 47 k-points) on 4 vCPUs (Intel Xeon), summing to 24 s.", "r²SCAN+rVV10 single point with band energies (70 atoms, 1 k-point, bands at 1 k-point): 16 s on 16 vCPUs (AMD EPYC).", "The learned potential PET-MAD, relaxations of the shaken end members, with the choice of their supercell (70 atoms): 49 s on 4 vCPUs (AMD EPYC).", "HSE06 single point with band energies, 4 runs (2 atoms, bands at 2 k-points): from 6 s to 15 s (both of those: 35 k-points) on 16 vCPUs (Intel Xeon), summing to 39 s.", "icet and the learned potential PET-MAD, search for a special quasirandom structure, and its relaxation to start DFT from (70 atoms): 27 s on 4 vCPUs (Intel Xeon).", "r²SCAN+rVV10 relaxation, unconverged (70 atoms, 2×2×2 k-mesh, 15 steps): 8.7 min on 16 vCPUs (Intel Xeon).", "r²SCAN+rVV10+SOC single point with band energies, 2 runs (2 atoms, 35 k-points, bands at 2 k-points): 5 s each on 4 vCPUs (AMD EPYC).", "HSE06 single point with unfolded bands (70 atoms, 1 k-point, bands at 1 k-point): 19 min on 32 vCPUs (Intel Xeon).", "Together these used 15 vCPU-hours.", "Of these, the runs added for a random alloy's supercell (methods run: a learned potential, r²SCAN+rVV10, HSE06, r²SCAN+rVV10+SOC) used 15 vCPU-hours.", "A calculation may also rest on runs that weren't added for it.", "Its runs, timed or not, include those on its pure end members."]}}